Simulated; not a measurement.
{"formula": "NiPtAu2", "space_group": "R3m", "property": "Bader charges", "method": {"name": "r²SCAN, with Bader's analysis of the density", "program": "our DFT code", "known_error": "In our tests on over 100 crystals, our DFT code's and VASP's mean charges of an element differed by 0.01 e in the median, and by about 0.3 e at most, in perchlorates, where our DFT code's match a calculation with all the electrons."}, "notes": ["Sites are numbered by element in the order of the structure's list, and are given only where an element's atoms differ by 0.05 e or more.", "A Bader charge is not an oxidation state: in a salt it's usually smaller, and in an alloy it also counts how the atoms share the space.", "Our own script averages the atoms' charges, and gives any maximum of the density on a bond between two like atoms of a non-metal or metalloid to those atoms.", "Electrons between the atoms, as in an electride, count as an atom's unless the density has a maximum there.", "The values leave out spin–orbit coupling.", "The remaining notes are on the crystal's structure and ground state.", "r²SCAN can give a metal moments that are too large, or that the real one lacks, and can choose the wrong order."], "values": {"mean_charges_e": {"Ni": 0.45, "Pt": -0.25, "Au": -0.1}, "charges_of_unlike_sites_e": {"Au1": -0.03, "Au2": -0.17}, "mean_basin_volumes_Å3": {"Ni": 10.9, "Pt": 16.8, "Au": 17.2}}, "structure": {"cell": {"a": 2.815, "c": 27.182}, "sites": [["Ni", "3a", 0, 0, 0], ["Pt", "3a", 0, 0, 0.2609], ["Au", "3a", 0, 0, 0.504], ["Au", "3a", 0, 0, 0.7444]], "relaxed_in": "r²SCAN", "starting_structure": "a calculated one from the Alexandria database"}, "ground_state": {"method": "r²SCAN", "program": "our DFT code", "energy_above_hull_meV_per_atom": 77, "magnetic_order": "antiferromagnetic"}, "run_times": {"this_property": ["Our DFT code, r²SCAN single point with Bader charges (8 atoms, 1,728 k-points, spin-polarised): 39 s on 16 vCPUs (AMD EPYC)."]}}